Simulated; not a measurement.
{"formula": "In2TeO6", "space_group": "P321", "property": "point defect", "of": {"defect": "N on O's site", "site": ["O", "6g", 0.0864, 0.2059, 0.2194]}, "method": {"name": "r²SCAN supercell at one k-point, searched from several starting structures in PBEsol, relaxed in VASP, given its energies by single points in our DFT code, corrected for its size, and set against HSE06's band edges", "program": "VASP 6.6.1 for the supercells' structures, with our DFT code for their energies, our DFT code for the band edges and the permittivity, and pydefect 0.10.1 for the correction", "known_error": "Twenty-four acceptors' levels were 0.26 eV from measured ones on average, and mostly too deep; formation energies were 0.5 eV off for Schottky and Frenkel pairs, nearly all in halides, and a like calculation of neutral oxygen vacancies was 0.8 eV off. All those tests but the oxygen vacancies' had VASP's energies for the supercells, and not our DFT code's. The cells weren't relaxed again in our DFT code, which would usually change the energies only slightly. A capture's relaxation and emission peak are more sensitive to that."}, "notes": ["N₂ and O₂ are taken as no richer than at 1000 K and 1 bar, and all else is at 0 K.", "The remaining notes are on the crystal's structure and ground state.", "The gap of an oxide of Zn, Cd, In or tetravalent Sn in r²SCAN is often half the real one."], "caution": "Some of these results are doubtful; see the notes after them.", "values": {"host_band_gap_eV": 3.09, "stable_charges": null, "transition_levels": [{"charges": "+3/+2", "above_valence_band_eV": null, "below_conduction_band_eV": null}, {"charges": "+2/+1", "above_valence_band_eV": null, "below_conduction_band_eV": null}, {"charges": "+1/0", "above_valence_band_eV": null, "below_conduction_band_eV": null}, {"charges": "0/-1", "above_valence_band_eV": 2.51, "below_conduction_band_eV": 0.57}], "formation_energy_with_fermi_level_at_valence_band_top_eV": {"+3": null, "+2": null, "+1": null, "0": 4.06, "-1": 6.57}, "formation_energy_with_fermi_level_in_mid_gap_eV": null, "growth_for_these_energies": {"favours_the_defect": "most", "chemical_potentials_from_elements_at_0_K_eV": {"N": -1.03, "O": -1.6}, "in_equilibrium_with": ["N₂ gas at 1000 K and 1 bar", "solid In₂O₃ from the Materials Project", "solid In₂(TeO₃)₃ from the Materials Project"]}, "unpaired_electrons": {"+3": null, "+2": null, "+1": 0, "0": 1, "-1": 0}, "capture_of_a_carrier": {"charge_before": -1, "captures": "hole", "zero_phonon_line_eV": 2.51, "relaxation_energy_eV": 1.08, "mean_phonon_energy_meV": 49, "huang_rhys_factor": 21.9, "classical_barrier_to_nonradiative_capture_eV": 0.47, "emission_peak_if_radiative_eV": 1.43, "emission_width_at_300_K_eV": 0.63}}, "structure": {"cell": {"a": 8.923, "c": 4.845}, "sites": [["In", "3e", 0.3698, 0, 0], ["In", "3f", 0.7065, 0, 0.5], ["Te", "1a", 0, 0, 0], ["Te", "2d", "1/3", "2/3", 0.4913], ["O", "6g", 0.0864, 0.2059, 0.2194], ["O", "6g", 0.1285, 0.5887, 0.2677], ["O", "6g", 0.2206, 0.46, 0.7148]], "relaxed_in": "r²SCAN", "starting_structure": "a calculated one from the Materials Project"}, "ground_state": {"method": "r²SCAN", "program": "our DFT code", "energy_above_hull_meV_per_atom": 0, "magnetic_order": "none"}, "notes_on_the_results": {"notes": ["Charges from +3 to −1 were calculated, in a supercell of 81 atoms whose images lie 10.2 Å apart. There, at one mean-value k-point, away from Γ, VASP relaxed 17 defect structures with PBEsol, and then, with r²SCAN, the best at each charge that the defect held. A relaxation stops, often at its first step in the second functional, once it is predicted to gain under 4 meV more in the first or 8 meV in the second, and that gain is counted. One that runs out of steps may have up to 50 meV left. The size correction (after Kumagai and Oba) uses a static permittivity of 11.3 to 11.7 by axis. Of three sites it is on the one that is lowest at a charge of −1, by 0.17 and 0.17 eV in PBEsol. Its other charges were started only there, and on another site its levels may differ.", "Aligned by the mean electrostatic potential, HSE06's valence-band top lies 0.82 eV below r²SCAN's, and its conduction-band bottom 0.24 eV above r²SCAN's, whose gap is 2.03 eV with the supercell's settings. These values leave out spin–orbit coupling, which hardly changes the ground state's gap. Unless it is said below, a deep level stays put while those edges move, so its depth changes by that edge's shift.", "The formation energies and levels are from single points in our DFT code with r²SCAN, at the same k-point, on the structures that VASP relaxed: the perfect cell's and the defect's at charges of +3, +2, +1, 0 and −1. The elements' energies are our DFT code's too, as the chemical potentials are. The structures, the spins, the orbitals that decide which states count and the relaxation that follows a capture are VASP's. So are r²SCAN's own gap and band edges above, and the energy by which the perfect crystal traps a carrier, which therefore compares only roughly with the energies here.", "At a charge of −1, it has 1 Te at 1.92 Å and 2 In at 2.07 to 2.16 Å, where O had 1 Te at 1.92 Å and 2 In at 2.11 to 2.23 Å. At a charge of 0, with one unpaired electron and 78% of the atoms' spin on one N, it has 1 Te at 1.99 Å and 2 In at 2.12 to 2.23 Å, where O had 1 Te at 1.92 Å and 2 In at 2.11 to 2.23 Å. At a charge of +2, with one unpaired electron and 61% of the atoms' spin on one N, it has 1 O at 1.37 Å and 1 In at 2.15 Å, where O had 1 Te at 1.92 Å and 2 In at 2.11 to 2.23 Å (of which 1 In is now 2.92 Å away and 1 Te is now 2.17 Å away), and lies 0.8 Å off the site, and one O atom has moved 1.0 Å towards the defect's site. At a charge of +3, it has 1 O at 1.25 Å and 1 In at 2.18 Å, where O had 1 Te at 1.92 Å and 2 In at 2.11 to 2.23 Å (of which 1 In is now 3.12 Å away and 1 Te is now 2.18 Å away), and lies 0.8 Å off the site, and one O atom has moved 1.2 Å towards the defect's site.", "At a charge of −1 the defect can capture a hole from the valence-band top, which frees 2.51 eV. The atoms then move, by 3.2 amu^½ Å in mass-weighted distance, and give 1.08 eV to phonons, so the emission peaks at 1.43 eV. Of that relaxation, 0.31 eV is the correction for the cell's size, mostly for the ions' polarisation beyond it. The motion and its forces are only those within the cell. By the forces that set off that motion, the phonons' mean energy is 49 meV, and so the Huang–Rhys factor is 22. That makes the band 0.54 eV wide at half its height in the cold, and 0.63 eV at 300 K. The two states' parabolas cross 0.47 eV up, which is the classical barrier to capture without light. Any error in HSE06's gap passes into these energies. Stiff modes rule the phonons' mean energy, so the Huang–Rhys factor is a lower bound. The hole is taken from its band's edge, though by this method it first traps itself in this crystal, by 0.70 eV, which would lower the zero-phonon line by as much. In our tests in GaN, this method's emission peaks were 0.15 to 0.9 eV too low.", "The closed shell at a charge of +1 came out unstable beside a stable open one, from whose structure it wasn't started. So a lower form or spin of it may have been missed, and its energy and levels aren't settled. That charge may be the lowest in mid-gap, so the energy there isn't settled.", "These numbers aren't settled, and are only for information. With the Fermi level at the valence-band top, the formation energy came out at 3.01 eV at a charge of +1.", "By this method, the last hole at a charge of +3 is bound hardly more deeply, if at all, than one that traps itself in the perfect crystal, which gains 0.70 eV with its self-interaction avoided. So it may belong or pass to the host, and that charge may not be stable. Its structure at a charge of +1 isn't described here, and may differ by bonds that are broken or made. Only the nearest neighbours are listed, so longer bonds may be left out. HSE06 often makes so wide a gap too narrow, by a few tenths of an eV or, in the widest, by over 2 eV, so levels may lie further from one edge or both than is given, and one just inside the true gap may be missed. The edges' error also passes into the formation energies of charged states, and of those with a shallow or localised carrier.", "With two or more holes, this defect may have a lower structure than the search found, since the atoms around it can then bond or move in more ways than were tried. So the values that this is likeliest to change aren't given, and the others are for the structures that were found.", "The remaining notes are on the crystal's structure and ground state.", "An estimate puts this formula's other structure higher. It rests on a stored DFT result in our DFT code's r²SCAN+rVV10, shifted by a fit to the scale of our DFT code's r²SCAN. Only the shift depends on a structure that a learned potential relaxed."]}, "run_times": {"this_property": ["Our DFT code, r²SCAN single point, 7 runs: from 20 s (27 atoms, 36 k-points) to 42 s (81 atoms, 1 k-point, spin-polarised, charged cell) on 4 vCPUs (Intel Xeon), summing to 3.9 min.", "Our DFT code, HSE06 single point with band energies (27 atoms, 36 k-points, bands at 1 k-point): 66 s on 16 vCPUs (AMD EPYC).", "Our DFT code, r²SCAN single point with band energies (27 atoms, 72 k-points, bands at 4 k-points): 27 s on 4 vCPUs (Intel Xeon 6975P-C).", "Our DFT code, r²SCAN DFPT Γ-point phonons, permittivity and Born charges with their ground state (27 atoms, 45 k-points, further k-points of its own for the field's response): 2.2 min on 16 vCPUs (AMD EPYC).", "pydefect, finite-size charge corrections, 19 runs: 2 to 3 s each on 4 vCPUs, summing to 43 s.", "Its runs, timed or not, include those on the perfect crystal, and any on an element, but not those behind its hull of competing phases."]}}